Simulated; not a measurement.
{"formula": "La2ZrAu3Al4", "space_group": "P-4m2", "property": "Mössbauer parameters", "of": {"nucleus": "197Au"}, "method": {"name": "r²SCAN", "program": "dft", "known_error": "Those of linear gold(I) were 11 to 38% too small, and those of square-planar gold(III) up to 1.9 mm/s off, most of all where the measured one is near zero."}, "notes": ["Spin–orbit coupling is left out, which can move the gradients at and beside Au. In our tests it moved some heavy elements' by next to nothing, and Bi's in Bi₂Se₃ by over half.", "The line was fitted to shifts from −1.47 to +2.45 mm/s, so one outside that range may be further off."], "structure": {"cell": {"a": 4.374, "c": 11.315}, "sites": [["La", "2g", 0, 0.5, 0.2559], ["Zr", "1a", 0, 0, 0], ["Au", "1b", 0.5, 0.5, 0], ["Au", "2g", 0, 0.5, 0.6235], ["Al", "1c", 0.5, 0.5, 0.5], ["Al", "1d", 0, 0, 0.5], ["Al", "2g", 0, 0.5, 0.8486]], "relaxed_in": "r²SCAN", "starting_structure": "a calculated one from the Alexandria database"}, "values": {"sites": {"Au1": {"isomer_shift_mm_per_s": null, "quadrupole_splitting_mm_per_s": 1.16, "Vzz_1e21_V_per_m2": 11.0, "asymmetry": 0, "Vzz_axis": "along c"}, "Au2": {"isomer_shift_mm_per_s": null, "quadrupole_splitting_mm_per_s": -0.28, "Vzz_1e21_V_per_m2": -2.58, "asymmetry": 0.23, "Vzz_axis": "at right angles to c"}}}, "ground_state": {"method": "r²SCAN", "program": "dft", "energy_above_hull_meV_per_atom": 79, "magnetic_order": "none"}, "notes_on_the_results": {"notes": ["The parameters are for atoms at rest. Velocities are for the γ ray of 77.3 keV. The splitting has the sign of eQVzz, for the ground level's tabulated quadrupole moment Q of +547 mb (Stone, IAEA, INDC(NDS)-0833, 2021). A site's number counts its element's sites in the structure's order.", "At Au1 the isomer shift comes out as +3.61 mm/s.", "At Au2 the isomer shift comes out as +5.51 mm/s.", "By Löwdin's projections in the DFT code, Au1's d orbitals hold 9.51 electrons, and dxy + dx²−y² − (dxz + dyz)/2 − dz² is −0.01, with z along the axis of Vzz; Au2's d orbitals hold 9.53 electrons, and dxy + dx²−y² − (dxz + dyz)/2 − dz² is +0.01, with z along the axis of Vzz. These counts move charge from anions to cations, so they compare only between sites with like neighbours, and to about 0.03 electron. A positive imbalance makes Vzz more positive, but uneven p orbitals, which aren't counted, often outweigh it.", "The isomer shift is against a source in Pt, from the density at the nucleus by a straight line that is fitted to the measured shifts of 12 sites. It misses those by nearly a fifth of their range, so the shift isn't given as a value."]}, "run_times": {"this_property": ["r²SCAN single point with electric field gradients (10 atoms, 1,690 k-points): 60 s on 4 vCPUs (AMD EPYC).", "r²SCAN single point with electric field gradients on a coarser k-mesh as a check (10 atoms, 864 k-points): 98 s on 4 vCPUs (Intel Xeon).", "r²SCAN single point (10 atoms, 384 k-points): 27 s on 4 vCPUs (AMD EPYC).", "Together these used 12 vCPU-minutes."]}}